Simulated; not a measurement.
{"material": "amorphous SiO₂/largely crystalline HfO₂ with an oxide layer of 50% Dy and 50% Pr", "family": "dipole layers between amorphous silica and largely crystalline hafnia", "design": {"dopant": "Pr", "codopant": "Dy", "share": 50}, "added_cations_1e14_per_cm2": {"Dy": 3.63, "Pr": 3.63}, "method": "Learned potentials made this structure. NEP89 quenched the two films, and PET-MAD relaxed them, and then, with every mass set to 25 u, melted the middle of the stack at 5000 K, held it at 3200 K for 4.5 ps, cooled it to 1400 K in 9 ps and then to 100 K, and relaxed it. r²SCAN in our DFT code at 500 eV (PAW, Γ point, dipole correction) then relaxed it for up to 12 steps, towards 0.12 eV/Å. Atoms tagged 0 stayed where the potentials put them, and those tagged 2 moved as one body. The undoped stacks' and crystalline oxides' values were calculated beforehand in our DFT code, with the same PAW files. A threshold shift is the vacuum step of a blank, which is the same stack with a layer of HfO₂, less this stack's. The learned potential is poor for open 4f shells, so it melted Y in place of Dy, and only the DFT relaxation tells the two apart. There Dy is trivalent, with its 4f electrons held in the core, so their levels are left out of the gap. The learned potential is poor for open 4f shells, so it melted La in place of Pr, and only the DFT relaxation tells the two apart. There Pr is trivalent, with its 4f electrons held in the core, so their levels are left out of the gap.", "check_against_measurements": "This method missed its check: for six elements, differences between mean shifts were 0.32 V off, where 0.25 was allowed and predicting no change gives 0.44. That supports a large change's direction, and not its size. The other quantities are unchecked. Measured with Dy alone, in other stacks: about −0.25 V from a 1 nm cap, of which an unknown share reached the interface (Van Elshocht et al., Journal of Vacuum Science and Technology B 27, 209, 2009). No measured shift was compared for Pr.", "limits": "There is no silicon channel, gate metal or fixed charge, and the layer was put at the interface by hand. The potentials have no explicit long-range electrostatics. PET-MAD's energies favour large dipoles more than r²SCAN's do, so it probably exaggerates differences between layers. The slab's free faces can set its gap. The melt's height is fixed by an assumed volume for each oxide, which the added thickness mostly repeats.", "note": "This is one small glass. Its step scatters from glass to glass by 0.6 to 1.2 V, depending on the layer, so only the mean of many is a prediction. A state's shares are as our DFT code divides it among the atoms, and another division would give other shares.", "caution": "Some of these results are doubtful; see the notes after them.", "zero_of_the_shifts": "The blank only adds HfO₂ to HfO₂, which should shift nothing, yet its vacuum step lies 0.26 ± 0.05 V from that of the stack with no layer, for an unknown cause. So the zero of these shifts is unsure by about that much, and those from the blank were mostly more negative than the measured ones.", "threshold_shift_of_all_cells_V": {"mean": -0.549, "standard_error": 0.068, "cells": 128, "mean_from_the_stack_with_no_layer": -0.284}, "r2SCAN": {"vacuum_step_hafnia_less_silica_eV": -1.566, "slab_gap_eV": 4.347, "highest_filled_state_shares": {"O": 0.94, "Si": 0.0, "Hf": 0.02, "Dy": 0.03, "Pr": 0.01}, "lowest_empty_state_shares": {"O": 0.4, "Si": 0.0, "Hf": 0.6, "Dy": 0.0, "Pr": 0.0}, "threshold_shift_V": 0.138, "largest_force_left_eV_per_angstrom": 0.292, "dopants": {"Dy": {"effective_coordination_number": 5.4, "oxygen_bond_angstrom": 2.27, "share_of_its_oxygens_on_Si": 0.44, "share_of_its_oxygens_on_Hf": 0.39}, "Pr": {"effective_coordination_number": 5.24, "oxygen_bond_angstrom": 2.394, "share_of_its_oxygens_on_Si": 0.55, "share_of_its_oxygens_on_Hf": 0.4}}, "Si_O_Si_bridges": 42, "oxygens_on_one_Si": 12, "O_O_bonds": 0}, "structure_from_the_learned_potentials": {"cell_angstrom": [10.5, 10.5, 29.0], "elements": "O Si Si Si O O O Si O O O Si Si O Si O Si Si Si O Si O O Si O O O Si Si O O O O O Si O O Si O O Si O O O O Si O O Si O O O O Si O Si O O O Si Si O O Si O O O O O O O O O O O O O O O Hf O O O Hf O O O Hf O O Hf O Hf O O O O Hf O O O Hf O O Hf O O Hf Hf Hf O O O Hf O Hf O O O O O Hf Hf Hf Hf O O O Hf Hf O O Hf O O O Hf Hf Hf O Hf O O O Dy O O Dy Pr O O Dy Pr O O Pr O O O Pr O O O Dy", "tags": "00111100000110111001000110100110001110100111110011010100111110001101111012212111111212121221211121122221122121122121221212122111122212221121222111111111111111111111", "positions_angstrom": [[3.377, 3.662, 5.774], [4.443, 4.417, 6.758], [6.99, 6.383, 8.985], [3.477, 3.344, 12.303], [6.661, 5.364, 13.401], [9.695, 0.831, 14.262], [4.053, 10.207, 8.223], [3.452, 9.07, 7.22], [10.32, 10.194, 5.588], [0.429, 7.787, 6.871], [9.6, 4.135, 7.086], [5.965, 6.823, 13.203], [4.926, 10.12, 9.636], [0.727, 4.237, 5.13], [8.568, 10.475, 15.024], [4.913, 0.653, 10.858], [0.716, 7.327, 11.208], [1.226, 7.245, 8.22], [0.24, 4.218, 8.204], [2.238, 10.474, 15.201], [5.361, 7.169, 6.703], [0.87, 9.965, 8.043], [9.397, 2.346, 5.097], [8.212, 8.174, 11.424], [0.763, 1.312, 9.833], [4.699, 8.564, 6.316], [7.982, 1.811, 10.411], [9.644, 3.925, 5.499], [10.428, 0.563, 8.718], [0.612, 5.931, 11.938], [9.118, 10.272, 9.19], [4.219, 6.012, 6.635], [7.773, 5.666, 7.73], [6.551, 6.678, 5.71], [1.041, 1.66, 11.4], [9.31, 4.779, 14.066], [9.926, 3.738, 9.556], [0.819, 9.331, 6.543], [1.39, 0.368, 12.232], [2.749, 7.837, 8.058], [1.814, 3.294, 5.977], [7.868, 7.252, 10.086], [10.132, 2.395, 11.832], [4.209, 2.204, 13.256], [3.277, 1.22, 18.131], [3.763, 7.411, 10.965], [6.019, 4.172, 6.366], [0.948, 5.666, 8.316], [7.784, 0.224, 9.926], [6.492, 10.313, 9.068], [9.992, 1.498, 7.464], [9.846, 8.211, 11.804], [1.41, 1.772, 5.567], [4.535, 4.742, 9.734], [2.364, 9.515, 6.092], [7.235, 5.285, 6.22], [4.732, 6.9, 12.171], [7.527, 2.918, 13.876], [0.565, 7.684, 9.635], [9.092, 3.068, 10.796], [7.957, 4.356, 13.25], [4.112, 3.984, 8.283], [5.928, 7.349, 8.23], [10.37, 1.303, 5.883], [6.103, 5.221, 9.694], [4.464, 3.808, 11.069], [1.483, 3.366, 7.575], [7.757, 9.776, 11.282], [4.544, 8.643, 10.267], [8.218, 4.153, 11.619], [3.615, 6.077, 10.008], [8.346, 4.826, 5.104], [6.763, 4.261, 18.182], [3.314, 5.293, 22.086], [10.312, 0.042, 22.082], [8.585, 1.438, 20.178], [6.812, 7.82, 21.895], [3.415, 6.58, 18.189], [6.999, 9.4, 18.171], [3.212, 7.97, 19.716], [5.02, 6.676, 20.266], [1.639, 1.388, 20.215], [8.602, 9.214, 20.03], [10.313, 3.819, 23.471], [1.412, 7.788, 14.702], [8.562, 2.525, 23.842], [1.524, 3.87, 19.702], [1.563, 1.155, 22.365], [1.513, 9.219, 20.119], [5.062, 7.777, 23.851], [3.314, 3.817, 23.468], [4.941, 9.169, 19.672], [5.065, 1.154, 22.365], [10.303, 9.304, 18.079], [1.667, 6.627, 20.19], [8.539, 3.968, 20.009], [3.312, 2.566, 21.882], [8.603, 0.195, 18.525], [6.786, 1.433, 18.324], [1.567, 4.965, 23.902], [3.313, 0.039, 22.079], [8.563, 6.411, 22.382], [1.562, 2.525, 23.836], [8.477, 0.644, 16.499], [1.69, 5.361, 18.273], [8.563, 10.222, 23.899], [10.314, 5.295, 22.09], [6.792, 8.083, 19.785], [10.312, 9.074, 23.478], [1.51, 0.071, 18.62], [3.467, 4.044, 18.042], [5.063, 2.524, 23.837], [10.306, 2.57, 21.884], [8.492, 5.462, 18.41], [5.064, 4.964, 23.901], [10.294, 8.053, 19.841], [10.304, 7.821, 21.896], [8.56, 7.778, 23.857], [7.106, 10.317, 14.369], [6.812, 2.568, 21.882], [6.534, 6.805, 18.219], [8.562, 1.158, 22.368], [6.811, 2.842, 19.783], [5.065, 6.406, 22.379], [6.814, 3.817, 23.47], [8.46, 6.69, 20.134], [4.982, 9.815, 16.508], [9.962, 4.049, 17.927], [5.192, 0.149, 18.316], [3.313, 9.073, 23.474], [6.815, 5.293, 22.087], [1.564, 10.22, 23.896], [10.244, 2.869, 19.694], [5.062, 10.22, 23.897], [1.56, 7.778, 23.849], [8.565, 4.966, 23.903], [5.047, 5.343, 18.679], [3.326, 2.689, 19.699], [6.813, 9.072, 23.477], [1.297, 5.692, 16.358], [1.563, 6.407, 22.379], [6.814, 0.04, 22.082], [3.311, 7.818, 21.894], [10.42, 6.595, 18.452], [1.107, 5.302, 13.991], [9.21, 8.956, 15.18], [1.053, 3.145, 15.042], [10.432, 7.513, 16.417], [2.929, 2.16, 15.315], [2.277, 7.88, 11.525], [7.265, 7.702, 12.659], [3.28, 8.661, 15.79], [6.257, 1.246, 12.67], [2.186, 2.777, 11.505], [8.552, 6.441, 16.593], [6.928, 8.172, 16.102], [5.002, 1.41, 20.173], [5.36, 7.4, 14.613], [10.408, 1.384, 18.259], [9.44, 2.911, 15.676], [3.0, 4.422, 13.408], [5.035, 3.931, 20.093], [2.656, 9.021, 17.882], [0.656, 9.702, 13.781]]}, "structure_after_r2SCAN": {"cell_angstrom": [10.5, 10.5, 29.0], "elements": "O Si Si Si O O O Si O O O Si Si O Si O Si Si Si O Si O O Si O O O Si Si O O O O O Si O O Si O O Si O O O O Si O O Si O O O O Si O Si O O O Si Si O O Si O O O O O O O O O O O O O O O Hf O O O Hf O O O Hf O O Hf O Hf O O O O Hf O O O Hf O O Hf O O Hf Hf Hf O O O Hf O Hf O O O O O Hf Hf Hf Hf O O O Hf Hf O O Hf O O O Hf Hf Hf O Hf O O O Dy O O Dy Pr O O Dy Pr O O Pr O O O Pr O O O Dy", "tags": "00111100000110111001000110100110001110100111110011010100111110001101111012212111111212121221211121122221122121122121221212122111122212221121222111111111111111111111", "positions_angstrom": [[3.377, 3.662, 5.774], [4.443, 4.417, 6.758], [6.974, 6.363, 8.968], [3.434, 3.492, 12.215], [6.479, 5.216, 13.247], [9.418, 0.714, 13.75], [4.053, 10.207, 8.223], [3.452, 9.07, 7.22], [10.32, 10.194, 5.588], [0.429, 7.787, 6.871], [9.6, 4.135, 7.086], [5.788, 6.656, 13.027], [4.85, 10.11, 9.643], [0.727, 4.237, 5.13], [8.247, 10.396, 14.464], [4.664, 0.682, 10.791], [0.62, 7.219, 11.096], [1.226, 7.245, 8.22], [0.24, 4.218, 8.204], [1.499, 10.091, 15.381], [5.361, 7.169, 6.703], [0.87, 9.965, 8.043], [9.397, 2.346, 5.097], [8.13, 8.076, 11.422], [0.709, 1.156, 9.977], [4.699, 8.564, 6.316], [7.99, 1.74, 10.453], [9.644, 3.925, 5.499], [10.428, 0.563, 8.718], [0.453, 5.767, 11.633], [9.091, 10.267, 9.122], [4.219, 6.012, 6.635], [7.773, 5.666, 7.73], [6.551, 6.678, 5.71], [1.056, 1.762, 11.462], [9.18, 4.802, 13.908], [9.919, 3.66, 9.515], [0.819, 9.331, 6.543], [1.515, 0.67, 12.557], [2.749, 7.837, 8.058], [1.814, 3.294, 5.977], [7.858, 7.191, 10.071], [10.143, 2.506, 11.843], [4.086, 2.342, 13.2], [2.791, 1.287, 17.458], [3.657, 7.354, 10.821], [6.019, 4.172, 6.366], [0.948, 5.666, 8.316], [7.793, 0.154, 9.941], [6.44, 10.302, 9.166], [9.992, 1.498, 7.464], [9.779, 8.105, 11.766], [1.41, 1.772, 5.567], [4.518, 4.744, 9.691], [2.364, 9.515, 6.092], [7.235, 5.285, 6.22], [4.71, 6.753, 11.879], [7.473, 2.883, 13.738], [0.484, 7.729, 9.57], [9.068, 3.05, 10.764], [7.846, 4.332, 13.118], [4.112, 3.984, 8.283], [5.928, 7.349, 8.23], [10.37, 1.303, 5.883], [6.076, 5.22, 9.664], [4.511, 3.781, 11.002], [1.483, 3.366, 7.575], [7.773, 9.676, 11.262], [4.434, 8.635, 10.23], [8.122, 4.132, 11.493], [3.507, 6.028, 9.858], [8.346, 4.826, 5.104], [6.249, 4.205, 17.603], [2.794, 5.176, 21.48], [9.792, -0.075, 21.477], [8.082, 1.342, 19.583], [6.292, 7.703, 21.29], [2.917, 6.643, 17.522], [6.454, 9.359, 17.617], [2.772, 7.92, 19.197], [4.49, 6.555, 19.674], [1.136, 1.256, 19.57], [8.103, 9.125, 19.417], [9.794, 3.702, 22.866], [1.131, 7.607, 14.25], [8.042, 2.408, 23.238], [0.994, 3.772, 19.191], [1.043, 1.039, 21.76], [0.999, 9.117, 19.474], [4.542, 7.661, 23.246], [2.794, 3.701, 22.863], [4.532, 9.088, 19.256], [4.545, 1.038, 21.76], [9.843, 9.212, 17.474], [1.211, 6.532, 19.594], [8.017, 3.864, 19.414], [2.792, 2.45, 21.277], [8.084, 0.123, 17.944], [6.235, 1.334, 17.738], [1.047, 4.848, 23.297], [2.793, -0.077, 21.474], [8.043, 6.294, 21.777], [1.042, 2.408, 23.231], [8.068, 0.535, 15.94], [1.183, 5.292, 17.803], [8.043, 10.105, 23.294], [9.794, 5.178, 21.485], [6.299, 7.994, 19.199], [9.792, 8.958, 22.873], [1.035, -0.015, 17.93], [2.921, 4.07, 17.554], [4.543, 2.407, 23.232], [9.786, 2.453, 21.279], [7.974, 5.386, 17.828], [4.544, 4.847, 23.296], [9.798, 7.996, 19.237], [9.784, 7.705, 21.291], [8.04, 7.662, 23.252], [6.765, 10.273, 13.848], [6.292, 2.451, 21.278], [5.975, 6.78, 17.616], [8.042, 1.041, 21.763], [6.279, 2.754, 19.167], [4.545, 6.29, 21.774], [6.294, 3.7, 22.865], [7.936, 6.582, 19.545], [4.457, 9.818, 15.852], [9.496, 4.009, 17.378], [4.605, 0.006, 17.778], [2.793, 8.956, 22.869], [6.295, 5.176, 21.482], [1.044, 10.103, 23.291], [9.725, 2.772, 19.116], [4.542, 10.103, 23.292], [1.04, 7.662, 23.244], [8.045, 4.849, 23.298], [4.544, 5.286, 18.067], [2.809, 2.626, 19.105], [6.293, 8.956, 22.872], [0.871, 5.634, 15.902], [1.043, 6.291, 21.774], [6.294, -0.077, 21.477], [2.791, 7.701, 21.289], [9.906, 6.524, 17.89], [1.001, 5.165, 13.7], [8.848, 8.87, 14.612], [0.998, 3.019, 14.667], [9.931, 7.327, 15.817], [2.63, 1.581, 14.927], [2.178, 7.779, 11.434], [7.146, 7.562, 12.622], [2.889, 8.251, 15.582], [6.073, 1.444, 12.424], [2.154, 2.919, 11.38], [8.013, 6.428, 16.078], [6.553, 8.26, 15.569], [4.444, 1.302, 19.568], [5.005, 7.203, 14.348], [9.896, 1.353, 17.624], [9.363, 2.698, 15.288], [3.013, 4.729, 13.111], [4.532, 3.838, 19.484], [2.6, 9.195, 17.585], [0.41, 9.572, 13.482]]}, "notes_on_the_results": {"known_limit": "Where our DFT code holds a lanthanide's 4f shell in the core, it uses pslibrary's PAW files with an added f projector. That projector was set by agreement with VASP, so a repeat in VASP isn't wholly independent. "}, "run_times": ["melt and quench of 2 cells with the learned potential PET-MAD, 64 runs (164 atoms): 3,172 to 6,674 s each on 4 vCPUs (AMD EPYC, Intel Xeon).", "r²SCAN relaxation in our DFT code, 128 runs (164 atoms): 151 to 1,107 s each on 16 vCPUs (AMD EPYC, Intel Xeon).", "HSE06 single point in our DFT code, 4 runs (164 atoms): 592 to 872 s each on 16 vCPUs (AMD EPYC, Intel Xeon)."]}